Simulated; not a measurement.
{"film": "amorphous In–Ga–Zn oxide (In:Ga:Zn = 2:1:2)", "defect": "one H in an oxygen vacancy", "method": "Plane-wave PAW DFT in VASP 6.6.1, with the potentials In_d, Ga_d_GW, Zn, O and H, at 450 eV, in a periodic amorphous cell of about 72 metal atoms, made self-consistent at the one k-point (¼, ¼, ¼). Each run begins with a rough one in PBEsol, which in a charged cell gives a BRMIX warning, as it starts from neutral atoms. Every run is a single point at a structure that r²SCAN relaxed in our DFT code, in a cell that a learned potential had quenched. A defect's structure is a minimum from a search about one site. It needn't be the lowest there, nor its charge the stable one. The cell has one defect for about 100 O, and a uniform background cancels any charge. Its O are matched to the perfect film's by the least movement, which also names any vacant site, and a distance from the defect is from the nearest of that site and its H. r²SCAN and LAK are meta-GGAs, and HSE06 is a screened hybrid. A quadrupole coupling, as NMR sees it, is C_Q = eQV_zz/h, where V_zz is the largest principal value in size of the electric field gradient at the nucleus, with the atoms at rest and no spin. η is that tensor's asymmetry, from 0 to 1, and near 1 the sign of C_Q means little. Q is 2.85783 for ²H, −25.58 for ¹⁷O, 772 for ¹¹⁵In, 107 for ⁷¹Ga and 122 for ⁶⁷Zn, in mb (Pyykkö, Mol. Phys. 116, 1328, 2018), the last good to 8%. The cores are frozen, so their polarisation is left out. The atoms described are any H, any hydroxyl's O, the nearest metal to any H on metal and, where electrons are trapped, the nearby metal or pair of metals whose spheres gain most s electrons in r²SCAN. Beside an H, those must also match the metals that hold the electrons in our DFT code. If that leaves no O or no metal, the most changed one is added, which is that within 4 Å whose 1s level the defect moves most, up or down. In, Ga and Zn count as bonded to O within 2.65, 2.35 and 2.5 Å, and to H within 2.45, 2.2 and 2.25, and H to O within 1.3.", "film's_making": "The film is modelled by 7 cubic, periodic and stoichiometric cells of 161 atoms, with no surface and no hydrogen of their own. A learned potential cooled each from a melt, at 10 K/ps from 1,900 to 700 K, at no pressure. 1 more of this film's cells was dropped for beginning to crystallise. r²SCAN relaxed the cells to zero pressure, though a cube keeps a shear stress of about 1 GPa, and aged them: it put a vacancy (neutral, and +2) or a proton at each O, or a hydride beside each metal atom, relaxed, undid that and relaxed again, and kept any form that was over 0.04 eV lower with no O–O or metal–metal bond. A wider search can still find lower ones. A sputtered or ALD film isn't made so, and its structure may differ.", "known_errors": "Against PySCF's r²SCAN with all electrons in 11 small molecules, the gradients at In, Ga and Zn were on average 10 to 12% too small with the usual potentials, and 2 to 4% with semicore ones, which free the next s and p shells. With either they were about 4% too small at O, and 3% too large at H. In four cells of amorphous InGaZnO₄, semicore potentials raised In's by 10%, Ga's by 9% and Zn's by 4%. No value here is corrected for that. In five defects' cells with the usual potentials, a cutoff of 600 eV or four k-points moved an element's in r²SCAN by under 1% on average. No larger cell was tried, and no second code has repeated a film.", "lab_check": "Against seven measured couplings of Zn, Ga and O in crystalline oxides and hydroxides, r²SCAN's median miss was 20%, which misses our bar of 15%, LAK's 20% and HSE06's 18%. r²SCAN's were 20 to 26% too small at three Ga, 43% at the one Zn, and up to 17% too large at three O. With semicore potentials, which we tried afterwards, its median miss was 18%. We found none at In or H, or in a film.", "series": "Quadrupole couplings: single H atoms in oxygen vacancies in amorphous In–Ga–Zn oxide (In:Ga:Zn = 2:1:2)", "cell": {"name": "cell 1, site 81", "atoms_with_no_defect": "In28 Ga14 Zn28 O91", "side_Å": 12.74, "film's_density_g/cm³": 6.03}, "charge": "+1", "hydrogen_is": "H on metal", "metals_about_the_vacant_site_in_the_perfect_film": "InGaZn2", "atoms_within_4_Å_of_the_defect_or_described_below,_by_their_numbers_in_this_cell,_xyz_in_Å": "the vacant site: -0.22 -0.08 0.38; H 160: 0.00 0.00 0.00; Zn 48: 0.62 1.38 -0.70; Zn 69: 0.39 -1.34 -0.99; Ga 28: -2.27 0.21 1.07; O 87: -1.32 -0.26 2.63; O 148: -2.55 0.91 -0.62; O 96: -1.32 -1.70 -1.85; O 125: 2.28 -0.89 1.53; O 103: 1.27 1.40 2.34; In 15: 0.80 -0.67 3.01; Zn 67: -1.83 0.17 -2.28; O 113: -0.58 1.76 -2.29; O 152: 0.99 -2.81 0.06; O 107: 2.50 1.63 -0.31; O 147: 1.64 -0.78 -2.41; O 88: -0.15 3.12 -0.04; O 156: -2.37 1.96 1.77; Ga 33: 2.86 0.89 1.38; O 111: -3.20 -1.41 0.96; Zn 43: -1.81 2.86 -1.04; In 1: -0.53 3.07 2.00; Ga 35: 2.72 -2.48 0.59; O 126: 0.05 -2.63 3.26; In 22: -2.67 -3.19 0.04; Zn 60: -1.79 -1.97 3.50", "about_this_form": ["The film doesn't go back once this defect is undone, so its changes include a lasting rearrangement."], "nuclei": [{"nucleus": "²H of atom 160", "is": "an H on metal", "neighbours_(and_how_many_O_each_metal_has)": "Zn at 1.67 Å (3 O), Zn at 1.71 Å (3 O); nearest O at 2.78 and 2.84 Å", "C_Q_MHz": {"r²SCAN": 0.044, "LAK": 0.044, "HSE06": 0.045}, "η": {"r²SCAN": 0.96, "LAK": 0.96, "HSE06": 0.98}}, {"nucleus": "¹⁷O of atom 96", "is": "the most changed O within 4 Å", "neighbours_(and_how_many_O_each_metal_has)": "Zn at 1.95 Å (3 O), Zn at 1.99 Å (4 O), In at 2.07 Å (4 O)", "from_the_defect_Å": 2.84, "in_the_perfect_film": "Zn at 1.91 Å (4 O), In at 2.12 Å (5 O), In at 2.22 Å (5 O)", "moved_from_there_Å": 0.47, "in_the_perfect_film_in_r²SCAN": {"C_Q_MHz": 3.12, "η": 0.64}, "C_Q_MHz": {"r²SCAN": 2.09, "LAK": 2.0, "HSE06": 2.17}, "η": {"r²SCAN": 0.63, "LAK": 0.54, "HSE06": 0.75}}, {"nucleus": "⁶⁷Zn of atom 48", "is": "the nearest metal to an H on metal", "neighbours": "O at 1.93, 2.01 and 2.03 Å; H at 1.67 Å; nearest metal Zn at 2.74 Å", "from_the_defect_Å": 1.67, "in_the_perfect_film": "O at 1.92, 1.98, 2.04 and 2.05 Å; nearest metal Zn at 2.88 Å", "moved_from_there_Å": 0.11, "in_the_perfect_film_in_r²SCAN": {"C_Q_MHz": 19.4, "η": 0.55}, "C_Q_MHz": {"r²SCAN": 23.0, "LAK": 23.5, "HSE06": 23.5}, "η": {"r²SCAN": 0.34, "LAK": 0.32, "HSE06": 0.33}}], "other_atoms_within_4_Å": {"columns": "the atom (and its neighbours), its distance from the defect in Å, C_Q in MHz in the perfect film in r²SCAN, the same here in r²SCAN, LAK and HSE06, and η here in r²SCAN", "rows": ["Zn 69 (3 O and 1 H, was 4 O) 1.71 -10.0 -10.5 -10.5 -10.8 0.48", "Ga 28 (4 O, was 5 O) 2.19 13.6 47.0 47.3 48.3 0.16", "O 87 (In2GaZn) 2.52 -1.79 2.86 2.75 2.97 0.85", "O 148 (GaZn3) 2.72 -2.51 -4.06 -3.91 -4.20 0.45", "O 125 (InGa2, was In2Ga2) 2.87 4.16 4.67 4.42 4.85 0.22", "O 103 (In2Ga2) 2.88 1.82 -2.74 -2.65 -2.83 0.30", "In 15 (5 O) 2.89 352 225 222 238 0.65", "Zn 67 (4 O) 2.92 32.7 10.8 11.2 11.3 0.08", "O 113 (GaZn3) 2.95 2.64 -2.37 -2.18 -2.52 0.69", "O 152 (InGaZn) 2.98 4.00 5.02 4.67 5.24 0.06", "O 107 (Ga2Zn) 3.00 5.41 5.55 5.21 5.74 0.35", "O 147 (Ga2Zn) 3.02 4.53 5.81 5.43 5.99 0.34", "O 88 (InZn3) 3.12 1.57 -1.41 -1.30 -1.53 0.55", "O 156 (In3Ga) 3.28 3.15 3.03 2.94 3.08 0.54", "Ga 33 (4 O, was 5 O) 3.30 -15.6 20.3 20.3 21.1 0.71", "O 111 (InGaZn) 3.31 4.30 4.21 4.02 4.37 0.92", "Zn 43 (4 O) 3.54 28.5 -29.6 -29.8 -30.9 0.80", "In 1 (6 O) 3.56 176 232 230 245 0.50", "Ga 35 (4 O) 3.73 -17.3 -21.0 -21.1 -21.9 0.28", "O 126 (In2Zn, was In3Zn) 3.86 -2.91 4.81 4.43 5.04 0.70", "In 22 (4 O, was 5 O) 3.97 183 -258 -254 -276 0.14", "Zn 60 (4 O) 3.98 -21.1 -16.5 -16.9 -17.4 0.22"]}, "run_times": ["r²SCAN ground state, with core levels and field gradients, in VASP, 2 runs (161 atoms): 555 to 588 s each on 16 vCPUs (Intel Xeon).", "LAK ground state, with core levels and field gradients, in VASP (161 atoms): 565 s on 16 vCPUs (Intel Xeon).", "HSE06 ground state, with core levels and field gradients, in VASP (161 atoms): 2,763 s on 16 vCPUs (AMD EPYC)."]}